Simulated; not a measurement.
{"formula": "Sr2Cu3ZnSn4", "space_group": "P-4m2", "property": "relaxed structure and formation energy", "method": {"name": "r²SCAN", "program": "dft", "known_error": "On alloys and other crystals with few anions or none in our tests, it missed measured formation enthalpies by 0.05 eV per atom and volumes by 1.5% on average. Its competing phases and elements may have used any of our builds. Put on one zero, their energies agreed within 0.13 meV per atom in nine of ten, but about one magnetic run in fifty ended in another state."}, "notes": ["A learned potential took the relaxation's first steps, and DFT finished it. No distortion of lower symmetry was looked for, except any that an order of spins or orbitals brings, so the crystal may be unstable against one.", "The values with spin–orbit coupling rest on a further run, with no atom moved. All the others leave it out.", "The hull is built from a list of measured and predicted phases of these elements, in the same method. Most of those were relaxed by a learned potential and then loosely by DFT, which in a few left the potential's cell as it was.", "In our tests the cohesive energies of 22 transition metals missed by 0.4 eV per atom on average, and a compound carries its elements' errors in proportion.", "The states at the Fermi level are averaged over about 0.1 eV.", "A label such as Cu1 counts that element's sites, in the structure's order.", "The formation energy is relative to fcc Sr (ferromagnetic in r²SCAN, unlike the real metal; the moments lower that metal by about 8 meV per Sr atom), fcc Cu, hcp Zn and grey Sn.", "Our list of phases has no other structure of this formula, so none was compared.", "r²SCAN puts grey tin, the reference for Sn, about 0.1 eV per atom too far below white tin, the metal (against the real difference in Mehl et al., arXiv:2010.07168). So a metal's formation energy can be about 0.1 eV too high for each Sn atom, as our fit to measured intermetallics also finds, with a wide scatter. That changes its energy above the hull only where elemental Sn is a competing phase."], "values": {"formation_energy_eV_per_atom": -0.372, "energy_above_hull_meV_per_atom": 22, "cohesive_energy_eV_per_atom": 3.35, "band_gap_eV": 0.0, "states_at_fermi_level_per_eV_per_atom": 0.37, "unenhanced_sommerfeld_coefficient_mJ_per_K2_per_mol_of_atoms": 0.87, "density_g_per_cm3": 6.69, "volume_Å3_per_atom": 22.51, "magnetic_order": "none", "formation_energy_with_spin_orbit_eV_per_atom": -0.373, "band_gap_with_spin_orbit_eV": 0.0, "states_at_fermi_level_with_spin_orbit_per_eV_per_atom": 0.37, "dimensions_of_bonding": 3, "is_polar": false, "nearest_neighbours_Å": {"Cu–Sn": 2.59, "Zn–Sn": 2.69, "Sr–Sn": 3.43}, "neighbours": {"Sr": "8 Sn (4 at 3.43 and 4 at 3.61 Å), 6 Cu (4 at 3.46 and 2 at 3.53 Å) and 2 Zn at 3.53 Å [1 more Sn at 4.19 Å]", "Cu1": "4 Sn at 2.69 Å, 4 Zn at 3.19 Å and 4 Sr at 3.53 Å", "Cu2": "5 Sn (1 at 2.59 and 4 at 2.69 Å) and 4 Sr at 3.46 Å", "Zn": "4 Sn at 2.69 Å, 4 Cu at 3.19 Å and 4 Sr at 3.53 Å", "Sn1 and Sn2": "4 Cu at 2.69 Å, 4 Sn at 3.19 Å and 4 Sr at 3.61 Å [distorted cuboctahedron]", "Sn3": "3 Cu (1 at 2.59 and 2 at 2.69 Å), 2 Zn at 2.69 Å and 4 Sr at 3.43 Å"}, "lowest_mixture_of_other_formulas": [{"formula": "SrCuSn2", "space_group": "Cmcm", "share_of_atoms": 0.8, "formation_energy_eV_per_atom": -0.466, "structure_is_from": "the Materials Project"}, {"formula": "Cu5Zn8", "space_group": "I-43m", "share_of_atoms": 0.137, "formation_energy_eV_per_atom": -0.126, "structure_is_from": "the Materials Project"}, {"formula": "Cu3Zn", "space_group": "Pm-3m", "share_of_atoms": 0.063, "formation_energy_eV_per_atom": -0.076, "structure_is_by_analogy": true}], "energy_above_that_mixture_meV_per_atom": 22}, "structure": {"cell": {"a": 4.51, "c": 11.065}, "sites": [["Sr", "2g", 0, 0.5, 0.2457], ["Cu", "1a", 0, 0, 0], ["Cu", "2g", 0, 0.5, 0.6331], ["Zn", "1b", 0.5, 0.5, 0], ["Sn", "1c", 0.5, 0.5, 0.5], ["Sn", "1d", 0, 0, 0.5], ["Sn", "2g", 0, 0.5, 0.8674]], "relaxed_in": "r²SCAN", "before_relaxation": {"source": "a calculated one from the Alexandria database", "space_group": "P-4m2", "cell": {"a": 4.551, "c": 11.174}, "sites": [["Sr", "2g", 0, 0.5, 0.2451], ["Cu", "1a", 0, 0, 0], ["Cu", "2g", 0, 0.5, 0.634], ["Zn", "1b", 0.5, 0.5, 0], ["Sn", "1c", 0.5, 0.5, 0.5], ["Sn", "1d", 0, 0, 0.5], ["Sn", "2g", 0, 0.5, 0.8669]]}}, "notes_on_the_results": {"notes": ["No lower state came from starting with parallel spins."]}, "run_times": {"relaxation_and_ground_state": ["The learned potential PET-MAD, first guess at the structure, which DFT may not use (10 atoms): 10 s on 4 vCPUs (Intel Xeon).", "r²SCAN single point, 5 runs (10 atoms): from 12 s (144 k-points, light settings) to 50 s (384 k-points) on 4 vCPUs, summing to 2.1 min.", "r²SCAN relaxation (10 atoms, 192 k-points, 5 steps): 13 s on 16 vCPUs (AMD EPYC).", "r²SCAN single point with band energies (10 atoms, 196 k-points, bands at 121 k-points): 17 s on 16 vCPUs (AMD EPYC).", "r²SCAN single point with density of states (10 atoms, 147 k-points, 1,176-point k-mesh for the density of states): 17 s on 16 vCPUs (AMD EPYC).", "r²SCAN+SOC single point with density of states (10 atoms, 147 k-points, 1,176-point k-mesh for the density of states): 49 s on 16 vCPUs (AMD EPYC).", "Together these used 35 vCPU-minutes."]}}